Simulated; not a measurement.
{"formula": "Ni2NbAl", "space_group": "Fm-3m", "property": "relaxed structure and ground state", "method": {"name": "r²SCAN0", "program": "dft", "in_general": "The crystal is relaxed with density functional theory in a plane-wave PAW code, using r²SCAN0, a hybrid of r²SCAN with a quarter of exact exchange, with spin. DFT starts from a learned potential's guess (PET-MAD or PET-OMat) where that lies near the starting structure, and from the starting structure too where the guess goes far. A few collinear magnetic orders are tried wherever a moment survives, and the relaxation keeps the starting symmetry unless such an order lowers it. All this is at 0 K, for perfectly ordered crystals, without zero-point energy, spin–orbit coupling, a Hubbard U or long-range dispersion forces. Here r²SCAN relaxes each crystal first and searches its magnetic orders. r²SCAN0 then relaxes it again on a coarser k-mesh, and its energy is corrected to the usual mesh by the change that r²SCAN shows between the two. In HSE06, where we tested it, that leaves an error of about 2 meV per atom in an insulator, and up to 20 in a metal. Where both functionals give a crystal no moments and a gap of over 0.15 eV, and r²SCAN shows that the coarser mesh displaces its structure, that is corrected in the same way.", "caveats": ["Elemental Ni's magnetic order and energy are in doubt, since its d orbitals have several states. In our tests in HSE06, a ferromagnet of lower symmetry lay 0.05 eV per atom below the cubic one that was compared."]}, "notes": ["r²SCAN0 began from r²SCAN's result, and ran on a coarser k-mesh. Its energy is corrected to the usual mesh by the change that r²SCAN shows between the two, which in a metal leaves it uncertain by 5 to 20 meV per atom.", "Elemental Ni's magnetic order and energy are in doubt, since its d orbitals have several states. In our tests in HSE06, a ferromagnet of lower symmetry lay 0.05 eV per atom below the cubic one that was compared."], "structure": {"cell": {"a": 5.911}, "sites": [["Ni", "8c", 0.25, 0.25, 0.25], ["Nb", "4a", 0, 0, 0], ["Al", "4b", 0.5, 0.5, 0.5]], "relaxed_in": "r²SCAN0", "starting_structure": "a calculated one from the Materials Project", "before_relaxation": {"space_group": "Fm-3m", "cell": {"a": 5.961}, "sites": [["Ni", "8c", 0.25, 0.25, 0.25], ["Nb", "4a", 0, 0, 0], ["Al", "4b", 0.5, 0.5, 0.5]]}}, "values": {"volume_Å3_per_atom": 12.91, "density_g_per_cm3": 7.63, "formation_energy_eV_per_atom": -0.403, "band_gap_eV": 0.0, "magnetic_order": "ferromagnetic", "net_spin_moment_μB_per_formula_unit": 0.13, "largest_atomic_spin_moment_μB": 0.04}, "notes_on_the_results": {"notes": ["Relaxed Ni₂NbAl: space group Fm-3m, 4 atoms in the primitive cell, 12.91 Å³ per atom, 7.63 g/cm³", "Neighbours: Ni has 4 Nb at 2.56 Å, 4 Al at 2.56 Å and 6 Ni at 2.96 Å. Nb has 8 Ni at 2.56 Å and 6 Al at 2.96 Å. Al has 8 Ni at 2.56 Å and 6 Nb at 2.96 Å.", "Formation energy: −0.403 eV per atom, from fcc Ni (space group Fm-3m, antiferromagnetic in the lowest state that our search found in r²SCAN0, unlike the real metal), bcc Nb (space group Im-3m) and fcc Al (space group Fm-3m).", "Magnetism: ferromagnetic, with a net moment of 0.13 μB per formula unit (μ₀M = 0.028 T). The moments within atomic spheres, whose radii are about 0.4 of each atom's shortest bond and so grow with it, are Ni 0.04, Nb 0.03 μB. r²SCAN gives smaller moments or none. These came from a start with parallel high spins in r²SCAN0, which ended 2 meV per atom below its run from r²SCAN's state, before any atom moved. Opposed spins of that size weren't tried, so they may lie lower.", "r²SCAN had relaxed the crystal to 13.15 Å³ per atom.", "Band gap (r²SCAN0): none, so it is a metal."]}, "run_times": {"this_calculation": ["r²SCAN single point, 22 runs: from 2 s (4 atoms, 9×9×9 k-mesh, light settings) to 15 s (8 atoms, 432 k-points, spin-polarised, light settings) on 4 vCPUs (AMD EPYC), summing to 2.1 min.", "r²SCAN relaxation, 2 runs (4 atoms): 4 s (9×9×9 k-mesh, 4 steps) and 7 s (16×16×16 k-mesh, 5 steps) on 4 vCPUs (AMD EPYC).", "r²SCAN0 single point, 3 runs (4 atoms, 432 k-points): from 35 s to 1.7 min (spin-polarised) on 16 vCPUs, summing to 3.7 min.", "r²SCAN0 relaxation, 2 runs (4 atoms, 432 k-points, 4 steps): 75 s and 2.8 min (spin-polarised) on 16 vCPUs (Intel Xeon).", "Together these used 2.2 vCPU-hours."]}}